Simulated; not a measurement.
{"formula": "ZrFeCoGa", "space_group": "F-43m", "property": "relaxed structure and formation energy", "method": {"name": "r²SCAN", "program": "dft", "known_error": "On magnetic metals in our tests, it missed measured formation enthalpies by 0.08 eV per atom and volumes by 2% on average. Its competing phases and elements may have used any of our builds. Put on one zero, their energies agreed within 0.13 meV per atom in nine of ten, but about one magnetic run in fifty ended in another state."}, "notes": ["A learned potential took the relaxation's first steps, and DFT finished it. No distortion of lower symmetry was looked for, except any that an order of spins or orbitals brings, so the crystal may be unstable against one.", "The hull is built from a list of measured and predicted phases of these elements, in the same method. Most of those were relaxed by a learned potential and then loosely by DFT, which in a few left the potential's cell as it was.", "In our tests the cohesive energies of 22 transition metals missed by 0.4 eV per atom on average, and a compound carries its elements' errors in proportion.", "The states at the Fermi level are averaged over about 0.1 eV.", "Our list of phases has no other structure of this formula, so none was compared.", "r²SCAN puts the magnetic metals Cr, Fe and Co too low in energy beside many of their compounds, so one that has been made can seem unstable, most of all where that element is among its competing phases. In our tests, the formation energies of CoSb, Co₂P, Zr₂Co, HfCo₂, FeGe, FeSi and Cr₃Si lay about 0.1 to 0.2 eV per atom above measured ones, but those of Pt's alloys with Cr or Fe (CrPt₃, FePt, FePt₃ and Fe₃Pt) lay about as far below.", "r²SCAN can give a metal moments that are too large, or that the real one lacks, and can choose the wrong order."], "caution": "Some of these results are doubtful; see the notes after them.", "structure": {"cell": {"a": 6.106}, "sites": [["Zr", "4a", 0, 0, 0], ["Fe", "4c", 0.25, 0.25, 0.25], ["Co", "4d", 0.75, 0.75, 0.75], ["Ga", "4b", 0.5, 0.5, 0.5]], "relaxed_in": "r²SCAN", "before_relaxation": {"source": "a calculated one from the Open Quantum Materials Database", "space_group": "F-43m", "cell": {"a": 6.043}, "sites": [["Zr", "4a", 0, 0, 0], ["Fe", "4c", 0.25, 0.25, 0.25], ["Co", "4d", 0.75, 0.75, 0.75], ["Ga", "4b", 0.5, 0.5, 0.5]]}}, "values": {"formation_energy_eV_per_atom": -0.254, "energy_above_hull_meV_per_atom": 218, "cohesive_energy_eV_per_atom": 4.73, "band_gap_eV": 0.0, "states_at_fermi_level_per_eV_per_atom": 0.43, "unenhanced_sommerfeld_coefficient_mJ_per_K2_per_mol_of_atoms": 1.0, "density_g_per_cm3": 8.05, "volume_Å3_per_atom": 14.23, "magnetic_order": "antiferromagnetic", "kind_of_order_is_decided_in_this_method": null, "net_moment_μB_per_formula_unit": 0.0, "dimensions_of_bonding": 3, "is_polar": false, "nearest_neighbours_Å": {"Fe–Ga": 2.64, "Zr–Co": 2.64}, "neighbours": {"Zr": "4 Co at 2.64 Å, 4 Fe at 2.64 Å and 6 Ga at 3.05 Å", "Fe": "4 Ga at 2.64 Å, 4 Zr at 2.64 Å and 6 Co at 3.05 Å", "Co": "4 Zr at 2.64 Å, 4 Ga at 2.64 Å and 6 Fe at 3.05 Å", "Ga": "4 Fe at 2.64 Å, 4 Co at 2.64 Å and 6 Zr at 3.05 Å"}, "lowest_mixture_of_other_formulas": [{"formula": "FeCo", "space_group": "Pm-3m", "share_of_atoms": 0.5, "formation_energy_eV_per_atom": -0.219, "structure_is_from": "the Materials Project"}, {"formula": "ZrGa", "space_group": "I4_1/amd", "share_of_atoms": 0.5, "formation_energy_eV_per_atom": -0.724, "structure_is_from": "the Materials Project"}], "energy_above_that_mixture_meV_per_atom": 218}, "notes_on_the_results": {"notes": ["The formation energy is relative to ω-Zr (lower in r²SCAN than its usual form), ferromagnetic bcc Fe, ferromagnetic fcc Co (lower in r²SCAN than its usual form) and α-Ga.", "In its magnetic order, a distortion strains the crystal by up to 2.5% and shifts atoms by up to 0.02 Å, which is averaged out in the structure that is given.", "The search for the ground state has two passes, and its times and messages cover both. That descent is used where it ends clearly lower. The competing phases had no such descent, so a magnetic one may have a lower state too, which would raise the crystal against it.", "The filling of the orbitals can lower the symmetry, and so split sites and k-points that would be equivalent. The space group, polarity and names of k-points here are those of the structure with any slight distortion averaged out. To within 0.01 Å, the relaxed atoms themselves have the space group P-4m2."]}, "run_times": {"relaxation_and_ground_state": ["The learned potential PET-OMat, first guess at the structure, which DFT may not use (4 atoms): 6 s on 4 vCPUs (AMD EPYC).", "r²SCAN single point, 4 runs (spin-polarised): from 12 s (4 atoms, 8×8×8 k-mesh, light settings) to 64 s (4 atoms, 6×6×6 k-mesh) on 4 vCPUs (Intel Xeon), summing to 3.0 min.", "r²SCAN single point (16 atoms, 432 k-points, spin-polarised): 1.7 min on 16 vCPUs (Intel Xeon).", "r²SCAN relaxation, 3 runs (4 atoms, 9×9×9 k-mesh, spin-polarised): from 18 s (5 steps) to 24 s (6 steps) on 4 vCPUs (Intel Xeon), summing to 63 s.", "r²SCAN relaxation (4 atoms, 16×16×16 k-mesh, spin-polarised, 4 steps): 18 s on 16 vCPUs (Intel Xeon).", "r²SCAN single point, 12 runs (light settings): from 6 s (4 atoms, 8×8×8 k-mesh) to 99 s (16 atoms, 128 k-points, spin-polarised) on 4 vCPUs (Intel Xeon), summing to 5.9 min.", "r²SCAN relaxation (16 atoms, 200 k-points, spin-polarised, 7 steps): 3.8 min on 16 vCPUs (AMD EPYC).", "r²SCAN search for the lowest filling of the orbitals, 4 runs (spin-polarised): from 17 s (4 atoms, 8×8×8 k-mesh, light settings) to 82 s (8 atoms, 256 k-points, light settings) on 4 vCPUs (Intel Xeon), summing to 3.3 min.", "r²SCAN relaxation, 3 runs (16 atoms, spin-polarised): from 5.5 min (200 k-points, 7 steps) to 33 min (6×6×6 k-mesh, 18 steps) on 4 vCPUs (Intel Xeon), summing to 47 min.", "r²SCAN relaxation (16 atoms, 432 k-points, spin-polarised, 4 steps): 1.7 min on 16 vCPUs (Intel Xeon).", "r²SCAN single point, 3 runs (spin-polarised): from 43 s (16 atoms, 128 k-points, light settings) to 3.1 min (16 atoms, 432 k-points) on 4 vCPUs (Intel Xeon), summing to 5.6 min.", "r²SCAN single point with band energies (8 atoms, 768 k-points, bands at 344 k-points, spin-polarised): 2.5 min on 4 vCPUs (Intel Xeon).", "Together these used 6.6 vCPU-hours."]}}